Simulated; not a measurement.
{"formula": "BaPtZn3", "space_group": "Imma", "property": "core-level shift in X-ray photoemission", "of": {"line": "Zn 2p", "reference": "zinc, in space group 194"}, "method": {"name": "r²SCAN without spin–orbit coupling, with a core electron lifted to the Fermi level on one atom in a supercell of 40 atoms, and the valence electrons relaxed (ΔSCF). Our own script subtracts the reference crystal's result", "program": "VASP 6.6.1", "known_error": "In our tests on 43 lines of metals it missed the measured shifts by 0.3 eV on average, and Pd's and Pt's in intermetallics were about 0.6 too high."}, "notes": ["The sites of Zn are numbered as the structure lists them, and a value without a site is the mean over its atoms.", "A positive shift is a higher binding energy than the reference's. The initial-state part is from the level's depth in the ground state, and the screening part is positive where the hole is screened less well than in the reference. Satellites, vibrations and surfaces are left out.", "The level's depth is from the crystal's own cell, and the screening part from two runs of the supercell with the same settings, with the hole and without. There the hole's atom is a species of its own, and the others may have softer PAW files.", "The reference was calculated at its measured structure."], "structure": {"cell": {"a": 6.462, "b": 9.587, "c": 7.261}, "sites": [["Ba", "4e", 0, 0.25, 0.4098], ["Pt", "4a", 0, 0, 0], ["Zn", "4e", 0, 0.25, 0.9124], ["Zn", "8g", 0.25, 0.5513, 0.25]], "relaxed_in": "r²SCAN", "starting_structure": "a calculated one from the Open Quantum Materials Database"}, "values": {"binding_energy_from_the_fermi_level_eV": 1021.42, "binding_energy_shift_eV": -0.38, "initial_state_part_eV": -0.45, "screening_part_eV": 0.06, "binding_energy_from_the_fermi_level_by_site_eV": {"Zn1": 1021.38, "Zn2": 1021.43}, "binding_energy_shift_by_site_eV": {"Zn1": -0.42, "Zn2": -0.37}, "initial_state_part_by_site_eV": {"Zn1": -0.44, "Zn2": -0.45}, "screening_part_by_site_eV": {"Zn1": 0.02, "Zn2": 0.08}, "counted_from": "the Fermi level", "reference_counted_from": "the Fermi level"}, "ground_state": {"method": "r²SCAN", "program": "our DFT code", "energy_above_hull_meV_per_atom": 0, "magnetic_order": "none"}, "run_times": {"this_property": ["VASP, r²SCAN ground state with its core levels, 2 runs: 24 s (2 atoms, 8,750 k-points) and 4.7 min (10 atoms, 384 k-points) on 16 vCPUs (AMD EPYC).", "VASP, r²SCAN ΔSCF core-level binding energy from a ground state and a core-hole run, 3 runs: from 4.3 min (36 atoms, 4×4×4 k-mesh) to 15 min (40 atoms, 32 k-points) on 16 vCPUs (AMD EPYC), summing to 32 min.", "Together these used 10 vCPU-hours.", "Its runs, timed or not, include those on its reference."]}}